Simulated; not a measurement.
{"material": "amorphous Ge₄₀Sb₁₄Te₄₆", "nominal_atomic_percent": {"Ge": 40.0, "Sb": 14.0, "Te": 46.0}, "how_its_cells_were_made": "A learned potential (a NEP) cooled 6 melts of about 100 atoms (starting temperature 1200 K) at 0.7 K/ps, under 0.3 GPa, and another, PET-MAD, annealed them. VASP, in r²SCAN+rVV10 without spin, then relaxed each glass's atoms and volume at 0 K. The melts were cooled under a load, which was chosen to bring six trial glasses near their measured densities. So fast a quench leaves more disorder than a real glass has, and the composition may really crystallise or unmix.", "cell": "Number 2 of 6. One cell's values scatter about the glass's.", "atoms_in_the_cell": {"Ge": 40, "Sb": 14, "Te": 46}, "structure": {"method": "A learned potential's quench, last relaxed in r²SCAN+rVV10 by our DFT code.", "cubic_cell_side_angstrom": 14.605, "positions_angstrom": {"Ge": [[5.36, 10.27, 7.19], [8.53, 7.96, 5.69], [5.26, 1.25, 4.73], [4.8, 3.77, 9.39], [2.85, 6.34, 11.42], [4.85, 12.97, 12.88], [5.92, 3.64, 5.03], [6.54, 2.31, 13.59], [0.34, 9.65, 5.18], [9.76, 10.08, 5.19], [13.1, 3.77, 13.6], [12.19, 2.23, 0.73], [9.84, 13.43, 11.38], [3.58, 2.03, 8.0], [14.48, 4.0, 6.11], [7.07, 4.75, 13.46], [0.76, 10.17, 11.49], [5.46, 9.5, 11.1], [4.74, 13.84, 10.47], [7.32, 10.21, 3.13], [9.78, 9.58, 2.72], [11.47, 8.57, 11.0], [0.79, 3.78, 2.45], [3.79, 8.18, 9.88], [1.65, 0.84, 9.0], [9.02, 2.6, 9.94], [2.64, 13.57, 5.62], [1.61, 9.35, 9.09], [9.89, 3.69, 5.69], [7.13, 4.15, 2.93], [13.13, 11.81, 2.29], [0.77, 14.37, 13.29], [2.28, 2.98, 6.0], [2.57, 11.43, 0.9], [12.5, 7.09, 5.98], [11.15, 11.05, 13.85], [11.71, 3.91, 2.61], [13.67, 11.23, 6.76], [2.68, 9.9, 4.3], [2.75, 4.34, 13.01]], "Sb": [[11.26, 4.85, 11.98], [7.68, 8.23, 12.04], [9.16, 9.17, 9.7], [10.06, 13.85, 4.57], [8.89, 0.56, 8.16], [8.45, 6.79, 8.16], [3.41, 4.97, 1.02], [0.13, 2.99, 9.74], [7.04, 12.81, 14.55], [14.6, 8.53, 0.65], [0.67, 2.64, 12.54], [6.21, 12.03, 4.81], [7.93, 6.59, 2.03], [8.58, 12.15, 6.42]], "Te": [[7.54, 3.59, 7.05], [3.17, 14.2, 14.58], [12.9, 6.43, 10.05], [7.83, 0.44, 11.28], [11.2, 5.49, 7.87], [8.65, 11.35, 12.58], [4.36, 2.48, 11.9], [1.44, 12.18, 3.35], [13.57, 2.41, 4.06], [14.0, 0.36, 1.13], [0.41, 14.52, 6.94], [12.74, 12.88, 4.76], [13.79, 5.41, 0.94], [11.72, 13.92, 13.17], [9.18, 2.53, 3.33], [2.56, 8.53, 1.78], [2.72, 1.27, 3.99], [11.57, 9.47, 7.02], [6.14, 11.56, 9.57], [2.07, 13.41, 10.61], [6.66, 14.31, 3.11], [10.96, 13.39, 9.07], [5.3, 7.6, 7.84], [9.98, 6.35, 4.12], [3.8, 10.54, 12.83], [11.1, 1.21, 6.48], [11.6, 2.41, 10.55], [2.77, 11.01, 7.33], [2.33, 4.92, 9.22], [13.18, 9.13, 3.14], [0.54, 7.45, 12.21], [7.11, 5.67, 11.03], [3.73, 5.04, 5.07], [5.5, 6.62, 14.57], [5.1, 0.1, 7.11], [5.97, 10.38, 0.88], [6.23, 8.04, 4.29], [11.2, 8.02, 13.51], [12.84, 10.74, 10.62], [9.36, 4.8, 0.16], [5.26, 2.81, 1.4], [0.13, 11.33, 14.13], [0.39, 7.71, 7.14], [10.0, 1.08, 14.43], [0.68, 5.79, 4.26], [10.24, 12.01, 1.7]]}}, "density": {"method": "The volume that VASP's r²SCAN+rVV10 gave after the learned potential's quench.", "known_error": "It was about 4% under the measured density in 32 chalcogenide glasses and films.", "g_per_cm3": 5.59}, "thermal_conductivity": {"method": "Calculated by the harmonic theory of Allen and Feldman, in r²SCAN+rVV10 without spin, by our plane-wave PAW DFT code. That relaxed the cell's atoms again at its volume, to 0.003 eV/Å, and found its force constants by perturbation theory, at 300 eV and Γ. They were interpolated to 4×4×4 wavevectors. The long-ranged forces of the Born charges are left out in this cell, where the filled and empty levels at that k-point, which may be a defect's, lie within 0.5 eV, and the levels there are smeared by 0.05 eV. A mode's diffusivity sums its couplings to the others by the heat flux, and we gave that sum's delta function a Gaussian's standard deviation of 0.32 meV, which is four spacings of the lower half of the modes. The modes have Bose–Einstein statistics, and the structure is frozen at every temperature. Anharmonicity, the long free paths of sound waves, any electrons' heat and a film's interfaces are left out.", "known_error": "It usually reads low, and it failed its check on changes. For about 35 chalcogenide glasses and films at room temperature, it gave a median of about 0.75 of the measured value, and 0.6 to 1.15 for eight in ten. Most bulk selenides read about 0.7, as did Ge₂Sb₂Te₅, the best-measured film, while one laboratory's films and two Te-rich glasses mostly read high. It followed the changes among bulk Ge–Ga–Se glasses, but among like tellurides it did worse than assuming none. Other temperatures are unchecked, and many such glasses soften or crystallise below 600 K.", "at_300_k_w_per_m_k": 0.166, "along_x_y_and_z_at_300_k_w_per_m_k": [0.15, 0.156, 0.191], "by_temperature_w_per_m_k": {"100 K": 0.155, "150 K": 0.162, "200 K": 0.164, "250 K": 0.165, "300 K": 0.166, "400 K": 0.166, "500 K": 0.167, "600 K": 0.167}}, "run_times": ["r²SCAN+rVV10 relaxation, perturbation theory and Allen–Feldman sums in our DFT code (100 atoms): 916 s on 16 vCPUs (AMD EPYC)."]}